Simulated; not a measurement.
{"film": "amorphous InGaZnO₄ of low density (5.24 g/cm³)", "defect": "two H in an oxygen vacancy", "method": "Plane-wave PAW DFT in VASP 6.6.1, with the potentials In_d, Ga_d_GW, Zn, O and H, at 450 eV, in a periodic amorphous cell of about 72 metal atoms, made self-consistent at the one k-point (¼, ¼, ¼). Each run begins with a rough one in PBEsol, which in a charged cell gives a BRMIX warning, as it starts from neutral atoms. Every run is a single point at a structure that r²SCAN relaxed in our DFT code, in a cell that a learned potential had quenched. A defect's structure is a minimum from a search about one site. It needn't be the lowest there, nor its charge the stable one. The cell has one defect for about 100 O, and a uniform background cancels any charge. Its O are matched to the perfect film's by the least movement, which also names any vacant site, and a distance from the defect is from the nearest of that site and its H. r²SCAN and LAK are meta-GGAs, and HSE06 is a screened hybrid. A quadrupole coupling, as NMR sees it, is C_Q = eQV_zz/h, where V_zz is the largest principal value in size of the electric field gradient at the nucleus, with the atoms at rest and no spin. η is that tensor's asymmetry, from 0 to 1, and near 1 the sign of C_Q means little. Q is 2.85783 for ²H, −25.58 for ¹⁷O, 772 for ¹¹⁵In, 107 for ⁷¹Ga and 122 for ⁶⁷Zn, in mb (Pyykkö, Mol. Phys. 116, 1328, 2018), the last good to 8%. The cores are frozen, so their polarisation is left out. The atoms described are any H, any hydroxyl's O, the nearest metal to any H on metal and, where electrons are trapped, the nearby metal or pair of metals whose spheres gain most s electrons in r²SCAN. Beside an H, those must also match the metals that hold the electrons in our DFT code. If that leaves no O or no metal, the most changed one is added, which is that within 4 Å whose 1s level the defect moves most, up or down. In, Ga and Zn count as bonded to O within 2.65, 2.35 and 2.5 Å, and to H within 2.45, 2.2 and 2.25, and H to O within 1.3.", "film's_making": "The film is modelled by 8 cubic, periodic and stoichiometric cells of 168 atoms, with no surface and no hydrogen of their own. A learned potential cooled each from a melt, at 10 K/ps from 1,900 to 700 K, in a swollen box that it then released, which left it less dense, with wider voids. r²SCAN relaxed the cells to zero pressure, though a cube keeps a shear stress of about 1 GPa, and aged them: it put a vacancy (neutral, and +2) or a proton at each O, or a hydride beside each metal atom, relaxed, undid that and relaxed again, and kept any form that was over 0.04 eV lower with no O–O or metal–metal bond. A wider search can still find lower ones. A sputtered or ALD film isn't made so, and its structure may differ.", "known_errors": "Against PySCF's r²SCAN with all electrons in 11 small molecules, the gradients at In, Ga and Zn were on average 10 to 12% too small with the usual potentials, and 2 to 4% with semicore ones, which free the next s and p shells. With either they were about 4% too small at O, and 3% too large at H. In four cells of amorphous InGaZnO₄, semicore potentials raised In's by 10%, Ga's by 9% and Zn's by 4%. No value here is corrected for that. In five defects' cells with the usual potentials, a cutoff of 600 eV or four k-points moved an element's in r²SCAN by under 1% on average. No larger cell was tried, and no second code has repeated a film.", "lab_check": "Against seven measured couplings of Zn, Ga and O in crystalline oxides and hydroxides, r²SCAN's median miss was 20%, which misses our bar of 15%, LAK's 20% and HSE06's 18%. r²SCAN's were 20 to 26% too small at three Ga, 43% at the one Zn, and up to 17% too large at three O. With semicore potentials, which we tried afterwards, its median miss was 18%. We found none at In or H, or in a film.", "series": "Quadrupole couplings: pairs of H in oxygen vacancies in amorphous InGaZnO₄ of low density (5.24 g/cm³)", "cell": {"name": "cell 1, site 110", "atoms_with_no_defect": "In24 Ga24 Zn24 O96", "side_Å": 13.43, "film's_density_g/cm³": 5.24}, "charge": "+2", "hydrogen_is": "one H on metal and a hydroxyl", "metals_about_the_vacant_site_in_the_perfect_film": "InGaZn", "atoms_within_4_Å_of_the_defect_or_described_below,_by_their_numbers_in_this_cell,_xyz_in_Å": "the vacant site: 0.07 0.21 0.07; H 167: 0.00 0.00 0.00; H 168: -1.55 -2.33 2.45; O 84: -2.39 -2.07 2.88; Ga 29: 1.05 -0.48 1.16; Zn 63: -1.01 -0.87 -1.22; O 138: 0.19 -1.34 2.55; Zn 61: -2.73 -3.57 4.28; In 16: -1.15 -0.01 3.44; In 17: -3.68 -1.23 1.30; O 120: -1.31 2.65 -0.23; O 126: 2.44 0.74 1.50; O 107: 0.16 1.47 2.60; O 143: -2.77 -0.51 -0.42; O 149: 2.06 -1.91 0.49; O 142: 0.14 -2.34 -1.76; Zn 71: -2.64 1.41 0.32; In 14: 0.07 3.01 1.22; Zn 55: 1.25 -2.26 3.83; O 72: -2.71 0.75 2.12; O 147: -1.42 -0.36 -3.03; O 89: -1.61 -5.16 4.37; O 145: -4.62 -3.05 1.00; Ga 34: 1.74 -2.87 -1.03; O 100: 1.66 3.42 0.01; O 83: 1.36 -4.20 3.47; In 2: 3.28 1.90 -0.24; O 151: -2.99 -2.36 5.82; O 93: -4.40 -4.53 3.72; O 128: -2.51 0.62 4.91", "nuclei": [{"nucleus": "²H of atom 167", "is": "an H on metal", "neighbours_(and_how_many_O_each_metal_has)": "Ga at 1.63 Å (3 O), Zn at 1.81 Å (3 O); nearest O at 2.84 and 2.85 Å", "C_Q_MHz": {"r²SCAN": 0.073, "LAK": 0.075, "HSE06": 0.075}, "η": {"r²SCAN": 0.2, "LAK": 0.2, "HSE06": 0.2}}, {"nucleus": "²H of atom 168", "is": "a hydroxyl's H", "neighbours_(and_how_many_O_each_metal_has)": "nearest O at 0.976 and 2.00 Å; its O has Zn at 2.08 Å (4 O), In at 2.21 Å (6 O), In at 2.47 Å (6 O)", "C_Q_MHz": {"r²SCAN": 0.267, "LAK": 0.266, "HSE06": 0.269}, "η": {"r²SCAN": 0.05, "LAK": 0.05, "HSE06": 0.05}}, {"nucleus": "¹⁷O of atom 84", "is": "a hydroxyl's O", "neighbours_(and_how_many_O_each_metal_has)": "Zn at 2.08 Å (4 O), In at 2.21 Å (6 O), In at 2.47 Å (6 O); H at 0.976 Å", "from_the_defect_Å": 0.98, "in_the_perfect_film": "Zn at 1.95 Å (4 O), In at 2.06 Å (5 O), In at 2.19 Å (6 O)", "moved_from_there_Å": 0.44, "in_the_perfect_film_in_r²SCAN": {"C_Q_MHz": 4.8, "η": 0.39}, "C_Q_MHz": {"r²SCAN": -5.38, "LAK": -5.62, "HSE06": -5.38}, "η": {"r²SCAN": 0.73, "LAK": 0.67, "HSE06": 0.75}}, {"nucleus": "⁷¹Ga of atom 29", "is": "the nearest metal to an H on metal", "neighbours": "O at 1.84, 1.88 and 1.88 Å; H at 1.63 Å; nearest metal In at 3.01 Å", "from_the_defect_Å": 1.62, "in_the_perfect_film": "O at 1.81, 1.82, 1.86 and 1.89 Å; nearest metal In at 2.90 Å", "moved_from_there_Å": 0.22, "in_the_perfect_film_in_r²SCAN": {"C_Q_MHz": 14.0, "η": 0.82}, "C_Q_MHz": {"r²SCAN": 9.6, "LAK": 9.8, "HSE06": 9.8}, "η": {"r²SCAN": 0.81, "LAK": 0.78, "HSE06": 0.85}}], "other_atoms_within_4_Å": {"columns": "the atom (and its neighbours), its distance from the defect in Å, C_Q in MHz in the perfect film in r²SCAN, the same here in r²SCAN, LAK and HSE06, and η here in r²SCAN", "rows": ["Zn 63 (3 O and 1 H, was 4 O) 1.81 25.3 28.6 29.0 29.4 0.52", "O 138 (InGaZn) 2.00 4.75 3.95 3.65 4.11 0.51", "Zn 61 (4 O) 2.50 -19.5 -15.5 -15.8 -16.2 0.77", "In 16 (6 O) 2.55 186 -239 -237 -252 0.75", "In 17 (6 O, was 5 O) 2.67 -231 181 181 192 0.94", "O 120 (In2Zn) 2.82 -5.28 5.59 5.13 5.81 0.93", "O 126 (In2Ga2, was In2Ga) 2.82 -2.93 2.88 2.78 2.95 0.77", "O 107 (In2Ga) 2.83 5.34 4.54 4.27 4.75 0.38", "O 143 (InZn3) 2.84 2.63 2.67 2.50 2.78 0.67", "O 149 (InGa2) 2.86 5.13 5.33 4.97 5.54 0.57", "O 142 (InGaZn) 2.93 5.52 5.32 4.86 5.50 0.28", "Zn 71 (4 O) 2.97 30.6 28.9 29.4 29.5 0.68", "In 14 (4 O) 3.03 272 465 457 494 0.15", "Zn 55 (4 O) 3.11 41.1 31.6 32.0 32.3 0.69", "O 72 (In3Zn) 3.31 3.68 2.55 2.46 2.60 0.69", "O 147 (In2Zn2) 3.37 -3.23 -3.15 -2.82 -3.34 0.78", "O 89 (In2Zn2) 3.42 -1.62 -1.68 -1.49 -1.76 0.40", "O 145 (InGaZn) 3.47 4.79 5.21 4.87 5.42 0.12", "Ga 34 (4 O) 3.50 -10.8 9.0 9.1 9.4 0.41", "O 100 (In2Zn2) 3.58 -3.23 2.84 2.64 2.98 0.93", "O 83 (GaZn2) 3.61 4.73 4.59 4.27 4.73 0.92", "In 2 (5 O) 3.64 227 251 247 268 0.40", "O 151 (InGaZn) 3.67 5.07 5.28 4.76 5.55 0.48", "O 93 (InGaZn2) 3.82 2.39 2.41 2.21 2.51 0.40", "O 128 (In2Ga, was In2Ga2) 3.96 -2.19 -2.58 -2.44 -2.67 0.58"]}, "run_times": ["r²SCAN ground state, with core levels and field gradients, in VASP, 2 runs (168 to 169 atoms): 452 to 1,159 s each on 16 vCPUs (AMD EPYC, Intel Xeon).", "LAK ground state, with core levels and field gradients, in VASP (169 atoms): 1,437 s on 16 vCPUs (AMD EPYC).", "HSE06 ground state, with core levels and field gradients, in VASP (169 atoms): 3,148 s on 16 vCPUs (AMD EPYC)."]}